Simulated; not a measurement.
{"formula": "HfGeBr6", "space_group": "C2/m", "property": "electric field gradients and quadrupole couplings", "method": {"name": "r²SCAN+rVV10", "program": "dft", "known_error": "In our tests on 74 crystals, 83 quadrupole couplings of various elements lay typically 10% from the measured ones, and within 25% four times in five, though small ones can be far off."}, "notes": ["The gradients are for atoms at rest. Vzz is the tensor's principal value of largest size. A coupling is the size of eQVzz/h, for the isotope's tabulated quadrupole moment Q (Stone, IAEA, INDC(NDS)-0833, 2021). A site's number counts its element's sites in the structure's order.", "Spin–orbit coupling is left out, which can move the gradients at and beside Hf. In our tests it moved some heavy elements' by next to nothing, and Bi's in Bi₂Se₃ by over half.", "The remaining notes are on the crystal's structure and ground state.", "The gap of a halide in r²SCAN+rVV10 is typically 25 to 35% too narrow, by our tests."], "values": {"sites": {"Hf": {"Vzz_1e21_V_per_m2": 3.96, "asymmetry": 0.66, "isotope": "177Hf", "quadrupole_coupling_size_MHz": 322, "highest_NQR_line_MHz": 65.9}, "Ge": {"Vzz_1e21_V_per_m2": 5.5, "asymmetry": 0.0, "isotope": "73Ge", "quadrupole_coupling_size_MHz": 26.0, "highest_NQR_line_MHz": 4.34}, "Br1": {"Vzz_1e21_V_per_m2": 29.6, "asymmetry": 0.03, "Vzz_axis": "along its bonds to Ge and Hf", "isotope": "79Br", "quadrupole_coupling_size_MHz": 221, "highest_NQR_line_MHz": 111}, "Br2": {"Vzz_1e21_V_per_m2": -19.0, "asymmetry": 0.37, "Vzz_axis": "at 90° to its shortest bond (to Hf)", "isotope": "79Br", "quadrupole_coupling_size_MHz": 142, "highest_NQR_line_MHz": 72.3}}}, "structure": {"cell": {"a": 6.68, "b": 11.508, "c": 6.654, "beta": 108.04}, "sites": [["Hf", "2a", 0, 0, 0], ["Ge", "2d", 0, 0.5, 0.5], ["Br", "4i", 0.2443, 0, 0.7636], ["Br", "8j", 0.2342, 0.1602, 0.2403]], "relaxed_in": "r²SCAN+rVV10", "starting_structure": "a calculated one from the Alexandria database"}, "ground_state": {"method": "r²SCAN+rVV10", "program": "dft", "energy_above_hull_meV_per_atom": 52, "magnetic_order": "none"}, "notes_on_the_results": {"notes": ["By Löwdin's projections, Br1's p orbital along the axis of Vzz holds 1.60 electrons, and the two across it 1.87 each on average; Br2's p orbital along the axis of Vzz holds 1.87 electrons, and the two across it 1.70 each on average. These counts move charge from anions to cations, so they compare only between sites with like neighbours, and to about 0.03 electron. In our tests such counts followed large changes of a gradient, but not always those of about 10%.", "The remaining notes are on the crystal's structure and ground state.", "The crystal lies 52 meV per atom above another structure of this formula, one from our own calculations in space group R3."]}, "run_times": {"this_property": ["r²SCAN+rVV10 single point with electric field gradients (8 atoms, 180 k-points): 32 s on 4 vCPUs (Intel Xeon).", "r²SCAN+rVV10 single point (8 atoms, 180 k-points): 31 s on 4 vCPUs (Intel Xeon).", "Together these used 4.2 vCPU-minutes."]}}